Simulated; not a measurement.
{"formula": "Sr2Mn3Sb2O2", "space_group": "I4/mmm", "property": "electric field gradients and quadrupole couplings", "method": {"name": "r²SCAN", "program": "dft", "known_error": "In our tests on 74 crystals, none a known magnet or with a U, 83 quadrupole couplings lay typically 10% from the measured ones, but small ones can be far off, and in four salts with nearly degenerate d orbitals Fe's Mössbauer splittings were mostly 1.6 to 3 times too large."}, "notes": ["The gradients are for atoms at rest. Vzz is the tensor's principal value of largest size. A coupling is the size of eQVzz/h, for the isotope's tabulated quadrupole moment Q (Stone, IAEA, INDC(NDS)-0833, 2021). A site's number counts its element's sites in the structure's order.", "Spin–orbit coupling is left out, which can move the gradients at and beside Sb. In our tests it moved some heavy elements' by next to nothing, and Bi's in Bi₂Se₃ by over half.", "The remaining notes are on the crystal's structure and ground state.", "r²SCAN can give a metal moments that are too large, or that the real one lacks, and can choose the wrong order.", "r²SCAN's large moments on Mn made several metals' volumes over 5% too large in our tests."], "caution": "The crystal's structure or ground state is in some doubt; see the notes after the results.", "structure": {"cell": {"a": 4.228, "c": 20.055}, "sites": [["Sr", "4e", 0, 0, 0.4199], ["Mn", "2a", 0, 0, 0], ["Mn", "4d", 0, 0.5, 0.25], ["Sb", "4e", 0, 0, 0.1648], ["O", "4c", 0, 0.5, 0]], "relaxed_in": "r²SCAN", "starting_structure": "a calculated one from the Materials Project"}, "values": {"sites": {"Sr": {"Vzz_1e21_V_per_m2": 1.64, "asymmetry": 0.22, "isotope": "87Sr", "quadrupole_coupling_size_MHz": 12.1, "highest_NQR_line_MHz": 2.01}, "Mn1": {"Vzz_1e21_V_per_m2": 10.6, "asymmetry": 0.02, "isotope": "55Mn", "quadrupole_coupling_size_MHz": 84.6, "highest_NQR_line_MHz": 25.4}, "Mn2": {"Vzz_1e21_V_per_m2": 0.42, "asymmetry": 0.62, "isotope": "55Mn", "quadrupole_coupling_size_MHz": 3.33, "highest_NQR_line_MHz": 0.939}, "Sb": {"Vzz_1e21_V_per_m2": 1.34, "asymmetry": 0.54, "Vzz_axis": "along c", "isotope": "121Sb", "quadrupole_coupling_size_MHz": 17.6, "highest_NQR_line_MHz": 5.02}, "O": {"Vzz_1e21_V_per_m2": 4.3, "asymmetry": 0.49, "isotope": "17O", "quadrupole_coupling_size_MHz": 2.66, "highest_NQR_line_MHz": 0.765}}}, "ground_state": {"method": "r²SCAN", "program": "dft", "energy_above_hull_meV_per_atom": 0, "magnetic_order": "antiferromagnetic"}, "notes_on_the_results": {"notes": ["By Löwdin's projections, Sb's p orbital along the axis of Vzz holds 1.42 electrons, and the two across it 1.40 each on average. These counts move charge from anions to cations, so they compare only between sites with like neighbours, and to about 0.03 electron. In our tests an imbalance of under 0.2 electron followed the gradient poorly.", "At Sr, Mn1, Mn2 and O, a coarser mesh of k-points may change the gradient by up to a quarter, or by 0.04 × 10²¹ V/m² where it is small.", "The gradients are those of the magnetic state, whose order, uneven filling of the orbitals or slight distortion can give a site a gradient or an asymmetry that the structure's symmetry forbids. Where it makes a site's atoms differ, the largest is given. Vzz runs from +4.13 to +4.30 at O. An NQR line leaves out the hyperfine field of that order, which would split it.", "The remaining notes are on the crystal's structure and ground state.", "In its magnetic order, a distortion strains the crystal by up to 0.3% and shifts atoms by up to 0.01 Å, which is averaged out in the structure that is given."]}, "run_times": {"this_property": ["r²SCAN single point with electric field gradients, 2 runs (18 atoms, spin-polarised): 25 s (252 k-points) and 64 s (512 k-points) on 16 vCPUs.", "r²SCAN single point (18 atoms, 252 k-points, spin-polarised): 36 s on 16 vCPUs (AMD EPYC).", "Together these used 33 vCPU-minutes."]}}